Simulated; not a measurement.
{"material": "amorphous W₅₁Hf₃₉Ni₁₀", "nominal_atomic_percent": {"Hf": 39.0, "Ni": 10.0, "W": 51.0}, "how_its_cells_were_made": "The learned potential PET-MAD-S 1.6 cooled 6 melts of about 100 atoms (starting temperature 2700 to 3200 K) at 21 to 25 K/ps, with its pressure corrected to DFT's, to 45% of their starting temperature, and then to 300 K in a few ps. VASP, in r²SCAN at one k-point, without spin, then relaxed each glass's atoms and volume at 0 K. So fast a quench leaves more disorder than a real glass has, and the composition may really crystallise or unmix.", "cell": "Number 4 of 6. One cell's values scatter about the glass's.", "atoms_in_the_cell": {"Hf": 39, "Ni": 10, "W": 51}, "structure": {"method": "A learned potential's quench, relaxed in r²SCAN by VASP.", "cubic_cell_side_angstrom": 12.13, "positions_angstrom": {"Hf": [[1.95, 7.5, 9.76], [10.68, 1.9, 1.82], [6.1, 1.46, 10.76], [9.42, 8.4, 9.42], [9.94, 9.46, 0.23], [0.81, 11.77, 11.67], [8.2, 4.04, 2.09], [6.63, 7.32, 10.18], [11.28, 6.42, 11.16], [0.99, 1.31, 8.44], [0.69, 8.48, 0.83], [1.8, 1.56, 2.18], [8.09, 6.77, 2.99], [8.37, 9.12, 4.92], [6.65, 4.43, 11.54], [8.42, 11.58, 10.25], [3.5, 0.18, 9.63], [7.01, 1.57, 3.41], [4.3, 9.38, 8.64], [10.8, 1.5, 10.87], [4.74, 4.8, 6.17], [4.3, 6.0, 8.89], [9.77, 1.13, 7.86], [6.13, 12.12, 8.06], [4.11, 2.1, 7.09], [5.59, 9.64, 6.0], [5.33, 5.01, 2.75], [9.51, 2.42, 4.89], [4.21, 3.33, 9.72], [9.26, 11.4, 2.91], [11.28, 3.67, 9.22], [7.46, 4.55, 5.01], [11.56, 6.29, 8.33], [0.48, 3.88, 0.57], [11.85, 4.38, 6.22], [10.7, 8.17, 3.03], [7.28, 6.95, 7.21], [5.18, 9.71, 1.12], [2.9, 9.8, 11.24]], "Ni": [[10.09, 12.06, 5.5], [5.92, 2.23, 1.25], [4.47, 7.98, 11.17], [10.03, 11.93, 0.4], [5.94, 6.73, 5.08], [11.62, 1.96, 6.34], [7.85, 9.13, 1.97], [4.41, 7.5, 6.8], [7.51, 9.23, 11.59], [1.55, 6.14, 0.32]], "W": [[1.76, 4.8, 10.23], [10.63, 5.68, 1.59], [3.93, 5.66, 11.86], [2.15, 9.14, 6.22], [11.95, 8.88, 7.58], [2.32, 4.28, 4.93], [5.64, 8.12, 3.31], [12.04, 9.07, 10.34], [2.71, 4.7, 2.26], [8.27, 1.78, 0.31], [1.98, 1.68, 5.36], [1.9, 2.28, 10.93], [11.05, 11.15, 9.31], [2.11, 6.47, 7.11], [3.92, 0.24, 0.17], [3.87, 9.87, 3.88], [8.37, 2.75, 9.68], [4.31, 2.67, 4.04], [5.69, 10.78, 10.68], [3.34, 7.55, 1.88], [2.45, 10.68, 1.73], [8.91, 5.55, 9.59], [10.19, 5.28, 4.16], [3.12, 11.56, 6.86], [8.61, 6.68, 12.13], [7.7, 11.93, 5.67], [9.97, 7.15, 6.19], [2.06, 3.97, 7.74], [0.26, 7.13, 5.39], [3.16, 6.91, 4.55], [9.5, 10.33, 7.24], [5.01, 0.3, 5.23], [6.9, 11.81, 0.86], [6.74, 4.27, 8.31], [6.47, 10.81, 3.49], [11.85, 0.72, 4.07], [9.67, 4.0, 11.78], [1.55, 10.51, 8.78], [7.21, 9.63, 8.3], [6.14, 6.89, 0.85], [1.82, 11.38, 4.35], [0.77, 6.18, 2.96], [9.2, 4.27, 7.23], [7.05, 2.21, 6.55], [11.96, 10.93, 2.25], [1.38, 8.81, 3.52], [0.15, 11.53, 6.67], [3.73, 3.13, 0.51], [11.42, 9.87, 5.0], [4.44, 0.31, 2.63], [0.11, 3.56, 3.56]]}}, "density": {"method": "The volume that VASP's r²SCAN gave after the learned potential's quench.", "known_error": "Against 31 measured amorphous metals it was 3% high on average, and its root-mean-square error in a change was 9%.", "g_per_cm3": 15.7}, "resistivity": {"method": "Calculated by the Kubo–Greenwood formula, in r²SCAN without spin, by our plane-wave PAW DFT code, at 500 eV on a shifted 3×3×3 mesh. The formula's delta function is broadened to a half-width of 0.1 eV at 1/e of its height. The conductivity is averaged over the axes. The structure is VASP's relaxed one, with no thermal motion, so the temperature enters only by the Fermi function. Spin–orbit coupling, localisation beyond the cell, and a real sample's impurities, voids and surfaces are left out.", "known_error": "It narrowly missed our bar on 93 measured amorphous metals with under 40% of Mn, Fe and Co. It was about 10% low on average, and the root-mean-square error of the logarithm was 26% (32% among films), against 53% for one constant. By a split made afterwards, the 71 that are based on transition metals give 21% against 28%, with 83% of clearly different pairs in the right order, where our bar is 85%. All ten that measure over 300 µΩ cm came out at 0.4 to 0.7 of that. Only one of the 93 held nitrogen, and none was a boride or phosphide of an early transition metal.", "cautions": ["Some of these results are doubtful; see the notes after them."], "at_300_k_microohm_cm": 164.0, "at_other_broadenings_microohm_cm": {"0.05 eV": 172.0, "0.2 eV": 160.0, "0.4 eV": 155.0}, "notes_on_the_results": {"cautions": ["In this cell, the program found no broadening at which the conductivity is level at 300 K.", "Among the checked alloys that were calculated at 100 to 200 µΩ cm, one constant did as well as this method (22%), so a small difference from another such alloy may not be real."]}}, "density_of_states": {"method": "Our sums over the same levels, in r²SCAN without spin, by our plane-wave PAW DFT code, each broadened by exp(−x²/s²) with s = 0.15 eV, and counting both spins.", "known_error": "It wasn't checked against measurements. A measured Sommerfeld coefficient is larger than the bare one, by the electrons' coupling to vibrations and spins.", "at_the_fermi_level_per_ev_and_atom": 0.77}, "run_times": ["r²SCAN ground state and Kubo–Greenwood sums in our DFT code (100 atoms): 546 s on 16 vCPUs (AMD EPYC)."]}